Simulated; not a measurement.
{"formula": "CaLaAgTe3", "space_group": "P2_1/m", "property": "orbital make-up of the electronic states", "method": {"name": "r²SCAN+rVV10, with Löwdin's projections of the states", "program": "our DFT code", "known_error": "In our tests on 61 crystals, our DFT code and VASP agreed within 0.05 eV on a centre and 1 point on a share nine times in ten, but another choice of orbitals often changes a share by 10 to 60% of itself, and typically moves a centre by 0.1 eV, or by 0.3 for an early metal's d and 0.7 for a metal's p."}, "notes": ["Our DFT code projects the states on free atoms' orbitals, made orthogonal by Löwdin's method, and our own script averages over energy, so counts and shares are approximate.", "A shell's centre is the mean energy of the middle 80% of its filled states, over all its element's atoms, and its marks are the means around their 10% and 90% points. Its count includes its share of the bonds, so a formally empty shell has one too.", "Energies are from the valence-band top, and states are counted down to −12 eV, or −17 for La 5d, Te 5s and Te 5p. A shell may have gaps between its marks, so its centre is a mean and needn't be a level. Weight in a distant band can pull a mark far out, and the centre too.", "The shares of the highest filled and the lowest empty state are means over any states that are degenerate with them. Those within 0.3 eV can differ, since a flatter band nearby can outweigh that state.", "The rest of the states lies in shells that aren't named, such as most elements' outer s, or in no orbital, as between the atoms. Most metals' empty p shells aren't projected on, so their neighbours' counts and shares take in part of that weight.", "The empty d shell of Ca is projected on for the shares, and not for the counts.", "The d shells of Ca and La are wide enough to take in part of the neighbours' states, so their weight in the filled states can be too high.", "The f shell of La is empty in the free atom, so its count is mixed in from other states, and its weight in the filled states depends much on the projection.", "These states are calculated without spin–orbit coupling, which would split Te 5p.", "The remaining notes are on the crystal's structure and ground state.", "r²SCAN+rVV10 puts Cu's and Ag's filled d levels too high, so such a compound's gap is typically 0.6 to 1.1 eV too narrow, and can close.", "With spin–orbit coupling a gap in r²SCAN+rVV10 is usually too narrow, so it needn't be nearer the real one than the gap without."], "structure": {"cell": {"a": 8.74, "b": 4.39, "c": 10.256, "beta": 101.99}, "sites": [["Ag", "2e", 0.0807, 0.25, 0.0792], ["Ca", "2e", 0.2039, 0.25, 0.7716], ["La", "2e", 0.6833, 0.25, 0.6711], ["Te", "2e", 0.0602, 0.25, 0.3502], ["Te", "2e", 0.5873, 0.25, 0.3442], ["Te", "2e", 0.7359, 0.25, 0.988]], "relaxed_in": "r²SCAN+rVV10", "starting_structure": "a calculated one from the Open Quantum Materials Database"}, "values": {"filled_shells": {"Ag 4d": {"electrons_per_atom": 9.9, "centre_eV": -4.18, "lower_mark_eV": -4.8, "upper_mark_eV": -2.6}, "La 5d": {"electrons_per_atom": 1.9, "centre_eV": null, "lower_mark_eV": null, "upper_mark_eV": -1.0}, "La 4f": {"electrons_per_atom": 0.2, "centre_eV": -1.29, "lower_mark_eV": -3.9, "upper_mark_eV": -0.5}, "Te 5s": {"electrons_per_atom": 1.8, "centre_eV": -10.55, "lower_mark_eV": -10.9, "upper_mark_eV": -9.1}, "Te 5p": {"electrons_per_atom": 4.8, "centre_eV": -2.03, "lower_mark_eV": -3.9, "upper_mark_eV": -0.8}}, "shares_within_0.3_eV_of_the_valence_band_top_percent": {"Te 5p": 75, "Ag 4d": 13, "Ca 3d": 5, "La 5d": 3, "La 4f": 2, "the rest": 2}, "shares_within_0.3_eV_of_the_conduction_band_bottom_percent": {"La 5d": 66, "Ca 3d": 16, "Te 5p": 8, "La 4f": 2, "Ag 4d": 1, "the rest": 6}, "shares_of_the_highest_filled_state_percent": {"Te 5p": 77, "Ag 4d": 14, "Ca 3d": 4, "La 5d": 3, "La 4f": 2, "the rest": 1}, "shares_of_the_lowest_empty_state_percent": {"La 5d": 68, "Ca 3d": 19, "Te 5p": 5, "Ag 4d": 1, "the rest": 7}}, "ground_state": {"method": "r²SCAN+rVV10", "program": "our DFT code", "energy_above_hull_meV_per_atom": 62, "magnetic_order": "none"}, "notes_on_the_results": {"notes": ["Part of La 5d lies far down, among the s bands, which pull its lower mark down to −9.1 eV, and can pull its centre too, which comes out at −2.75 eV, so neither is given as a value."]}, "run_times": {"this_property": ["Our DFT code, r²SCAN+rVV10 single point with density of states, 2 runs (12 atoms, 84 k-points, 546-point k-mesh for the density of states): 44 to 47 s each on 16 vCPUs (AMD EPYC).", "Of these, the runs added for the analysis of the shells (methods run: r²SCAN+rVV10) used 12 vCPU-minutes.", "Of these, the runs added for the analysis of the band edges (methods run: r²SCAN+rVV10) used 13 vCPU-minutes.", "A calculation may also rest on runs that weren't added for it."]}}